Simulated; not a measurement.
{"material": "amorphous Nb₅₅Ti₃₀Ta₁₅ oxide", "family": "optical oxide films and glasses", "design": {"base": "Nb", "second": "Ti", "second_percent": 30, "third": "Ta", "third_percent": 15, "fourth": null, "fourth_percent": 0}, "nominal_atomic_percent": {"Nb": 16.42, "O": 70.15, "Ta": 4.48, "Ti": 8.96}, "method": "One cell of this glass, which learned potentials quenched from the melt and DFT then relaxed. One cell's values scatter about the glass's. Springs kept the hot anions from pairing. So fast a quench leaves more disorder than a real glass has, and the composition may really crystallise or unmix. VASP then calculated the cells in r²SCAN+rVV10 at one k-point, without spin. A cell counts as relaxed if no force is over 0.15 eV/Å. A learned potential proposes how the ions follow a strain or a field, and directions in which it slides are pinned. That can leave one cell's modulus a fifth too high. The moduli are Voigt's averages, an upper bound. Neighbours are counted within 1.32 times the cation's usual distance to its three nearest anions, and their means are over the cations. The mean bond length averages each kind of bond's median. The formation energy is from the elements' crystals and molecules, whose runs had their own cutoff and k-meshes, with no correction. The electrons' responses are plain r²SCAN's. The spectrum is of independent electrons on a finer mesh, with the empty bands raised by HSE06's shift. Tauc's line is fitted where α is 30,000 to 200,000 per cm, and no gap is given where it ends well below the cells' lowest transitions. The index is at 633 nm, from ε∞ in a finite field, with that spectrum's dispersion.", "check_against_measurements": {"summary": "Against measurements on dense films and bulk glasses of oxides and oxynitrides, this method's mean error, and its root-mean-square error in a change, were: density 1% low and 5% (45 cases); Young's modulus 18% low and 21% (29 cases); index 1% high and 3% (34 cases); dielectric constant κ 3% low and 37% (76 cases); Tauc gap 13% low and 23% (31 cases, and 1 with no value). Over amorphous materials of all sorts, they were 1% high and 2% for 50 bond lengths, and 1% high and 13% for 53 coordination numbers. No formation energy or thermal conductivity was compared.", "properties": {"density": {"bar": "met", "least_change_taken_as_resolved": "12%"}, "Young's modulus": {"bar": "missed, with an error in a change of 21% (23% among films), against a bar of 11% and 64% for predicting no change", "least_change_taken_as_resolved": "26%"}, "refractive index": {"bar": "missed, with an error in a change of 4.1% among films, against a bar of 3.5% and 19% for predicting no change", "least_change_taken_as_resolved": "7%"}, "dielectric constant κ": {"bar": "missed, with an error in a change of 37% (45% among films), against a bar of 15% and 90% for predicting no change", "least_change_taken_as_resolved": "57%"}, "Tauc gap": {"bar": "missed, with an error in a change of 23%, against a bar of 9% and 39% for predicting no change", "least_change_taken_as_resolved": "26%"}, "mean bond length": {"bar": "missed, with an error in a change of 2.7% among films, against a bar of 2% and 22% for predicting no change", "least_change_taken_as_resolved": "4%"}, "mean coordination number": {"bar": "missed, with an error in a change of 13% (15% among films), against a bar of 10% and 69% for predicting no change", "least_change_taken_as_resolved": "17%"}}}, "atoms_in_the_cell": {"Nb": 16, "O": 68, "Ta": 4, "Ti": 9}, "density_g_per_cm3": 4.617, "youngs_modulus_gpa": 73.739, "mean_coordination": 5.483, "mean_bond_length_angstrom": 1.947, "formation_energy_ev_per_atom": -2.966, "static_dielectric_constant": 27.365, "refractive_index": 2.208, "tauc_gap_ev": 4.118, "bulk_modulus_gpa": 63.067, "shear_modulus_gpa": 28.25, "electronic_dielectric_constant": 4.612, "hse06_gap_between_levels_at_gamma_ev": 4.174, "failures": [], "structure_from_the_learned_potential": {"cubic_cell_side_angstrom": 11.029, "positions_angstrom": {"Nb": [[8.314, 7.614, 0.127], [9.121, 5.28, 9.011], [5.299, 6.189, 1.363], [1.827, 5.745, 1.378], [2.376, 0.785, 6.951], [4.279, 9.551, 1.232], [5.444, 8.385, 4.272], [7.023, 3.999, 3.931], [9.31, 3.291, 0.953], [1.81, 2.126, 1.967], [0.062, 4.595, 3.916], [4.659, 1.692, 3.663], [3.163, 4.7, 9.079], [0.748, 4.285, 7.114], [5.548, 9.907, 8.741], [8.78, 8.462, 8.003]], "O": [[4.392, 6.104, 8.627], [10.674, 2.702, 3.988], [4.248, 0.501, 8.094], [1.424, 3.772, 8.74], [8.103, 2.748, 2.844], [0.748, 10.501, 7.398], [2.421, 5.596, 7.411], [8.779, 1.163, 0.609], [3.893, 3.051, 8.839], [2.653, 9.15, 1.998], [9.378, 10.173, 8.502], [9.655, 7.112, 1.188], [3.804, 9.388, 4.539], [7.201, 8.416, 4.957], [5.494, 2.221, 2.126], [9.41, 0.361, 3.096], [9.929, 4.285, 10.411], [8.277, 6.798, 7.042], [9.494, 7.822, 3.645], [6.089, 0.759, 4.613], [3.761, 0.233, 2.693], [4.547, 7.854, 0.51], [5.264, 2.005, 10.578], [10.944, 2.183, 1.164], [1.742, 10.804, 5.302], [6.725, 1.892, 7.246], [8.159, 4.057, 8.092], [9.899, 5.555, 4.968], [10.298, 3.219, 6.821], [5.999, 10.126, 6.924], [3.486, 5.881, 2.067], [9.6, 7.555, 9.355], [10.643, 5.619, 7.887], [6.9, 7.248, 1.269], [9.706, 4.553, 2.182], [4.971, 4.855, 0.012], [5.407, 3.419, 4.531], [10.72, 11.008, 10.509], [7.77, 6.092, 10.068], [4.369, 10.518, 10.552], [1.909, 8.103, 6.624], [0.894, 8.897, 4.011], [1.845, 1.03, 8.926], [9.112, 0.959, 5.906], [0.749, 6.249, 3.097], [8.103, 3.182, 5.307], [6.279, 4.698, 2.162], [4.044, 8.714, 8.429], [2.924, 2.563, 3.424], [6.833, 0.108, 9.519], [5.614, 9.416, 2.543], [6.991, 8.599, 8.781], [10.679, 9.582, 1.575], [1.339, 4.548, 5.235], [7.586, 3.448, 0.134], [1.12, 7.381, 0.951], [2.737, 1.886, 0.402], [7.364, 5.758, 4.499], [1.122, 0.461, 2.531], [5.257, 6.914, 3.291], [9.944, 8.545, 6.286], [8.328, 9.505, 0.013], [4.74, 7.341, 5.928], [9.436, 1.561, 8.772], [3.892, 1.232, 5.682], [1.263, 4.037, 2.162], [1.665, 2.334, 6.606], [2.275, 5.175, 10.68]], "Ta": [[8.611, 7.054, 5.151], [10.983, 8.012, 2.48], [8.595, 2.304, 7.151], [3.561, 7.262, 7.305]], "Ti": [[2.434, 10.163, 3.632], [5.584, 0.807, 6.386], [3.77, 1.4, 9.854], [8.531, 0.086, 10.163], [0.003, 0.458, 8.878], [10.349, 0.324, 1.563], [5.903, 3.316, 0.637], [9.139, 1.769, 4.208], [0.691, 9.216, 5.962]]}}, "structure_relaxed_by_dft": {"cubic_cell_side_angstrom": 11.028, "positions_angstrom": {"Nb": [[8.319, 7.633, 0.129], [9.118, 5.287, 9.021], [5.295, 6.191, 1.379], [1.818, 5.73, 1.368], [2.381, 0.784, 6.945], [4.254, 9.553, 1.232], [5.442, 8.401, 4.269], [7.036, 4.008, 3.917], [9.323, 3.295, 0.958], [1.828, 2.106, 1.988], [0.074, 4.579, 3.915], [4.666, 1.708, 3.669], [3.189, 4.692, 9.083], [0.756, 4.287, 7.125], [5.525, 9.901, 8.753], [8.767, 8.461, 8.012]], "O": [[4.416, 6.094, 8.624], [10.66, 2.69, 4.006], [4.251, 0.485, 8.099], [1.428, 3.759, 8.748], [8.108, 2.747, 2.836], [0.748, 10.51, 7.395], [2.424, 5.59, 7.423], [8.78, 1.168, 0.597], [3.894, 3.031, 8.832], [2.63, 9.136, 2.021], [9.387, 10.166, 8.503], [9.648, 7.13, 1.211], [3.824, 9.431, 4.552], [7.197, 8.409, 4.959], [5.489, 2.245, 2.131], [9.389, 0.353, 3.089], [9.94, 4.286, 10.418], [8.298, 6.792, 7.056], [9.512, 7.833, 3.653], [6.09, 0.756, 4.599], [3.717, 0.264, 2.674], [4.524, 7.866, 0.507], [5.275, 1.999, 10.575], [10.949, 2.175, 1.186], [1.727, 10.805, 5.306], [6.717, 1.874, 7.255], [8.16, 4.053, 8.097], [9.9, 5.546, 4.961], [10.296, 3.224, 6.834], [5.988, 10.11, 6.921], [3.482, 5.865, 2.057], [9.599, 7.545, 9.359], [10.639, 5.618, 7.887], [6.879, 7.276, 1.241], [9.712, 4.563, 2.189], [4.963, 4.846, 0.011], [5.416, 3.423, 4.525], [10.736, 11.021, 10.507], [7.767, 6.099, 10.075], [4.366, 10.523, 10.544], [1.911, 8.111, 6.631], [0.9, 8.903, 4.026], [1.865, 1.005, 8.923], [9.113, 0.954, 5.911], [0.76, 6.252, 3.103], [8.094, 3.174, 5.312], [6.294, 4.714, 2.15], [4.038, 8.705, 8.423], [2.923, 2.581, 3.447], [6.828, 0.107, 9.502], [5.597, 9.434, 2.535], [6.98, 8.591, 8.79], [10.693, 9.584, 1.576], [1.347, 4.544, 5.236], [7.597, 3.449, 0.137], [1.108, 7.368, 0.93], [2.741, 1.895, 0.398], [7.382, 5.763, 4.485], [1.101, 0.459, 2.55], [5.257, 6.925, 3.28], [9.943, 8.541, 6.288], [8.363, 9.521, 0.006], [4.73, 7.35, 5.905], [9.425, 1.553, 8.776], [3.898, 1.232, 5.68], [1.268, 4.023, 2.169], [1.656, 2.326, 6.606], [2.282, 5.165, 10.674]], "Ta": [[8.629, 7.061, 5.151], [11.008, 8.007, 2.478], [8.588, 2.321, 7.144], [3.563, 7.248, 7.295]], "Ti": [[2.433, 10.173, 3.634], [5.591, 0.787, 6.385], [3.764, 1.389, 9.859], [8.522, 0.105, 10.139], [0.008, 0.461, 8.874], [10.334, 0.317, 1.557], [5.906, 3.314, 0.616], [9.125, 1.75, 4.205], [0.683, 9.219, 5.964]]}}, "run_times": ["melt and quench on the learned potential PET-MAD-S 1.6 (with VASP's single points, to correct its pressure), 6 runs (97 to 104 atoms): 7,455 to 9,335 s each on 4 vCPUs (AMD EPYC).", "r²SCAN+rVV10 relaxation in VASP, 6 runs (97 to 104 atoms): 465 to 3,120 s each on 16 vCPUs (AMD EPYC, Intel Xeon).", "r²SCAN response to a field in VASP, 4 runs (97 to 104 atoms): 2,469 to 3,696 s each on 16 vCPUs (AMD EPYC, Intel Xeon).", "r²SCAN+rVV10 force constants in VASP, 4 runs (97 to 104 atoms): 577 to 2,102 s each on 16 vCPUs (AMD EPYC, Intel Xeon).", "r²SCAN+rVV10 elastic constants in VASP, 6 runs (97 to 104 atoms): 1,095 to 2,555 s each on 16 vCPUs (AMD EPYC, Intel Xeon).", "HSE06 levels in VASP, 4 runs (97 to 104 atoms): 184 to 455 s each on 16 vCPUs (AMD EPYC, Intel Xeon).", "r²SCAN optical spectrum in VASP, 4 runs (97 to 104 atoms): 727 to 1,179 s each on 16 vCPUs (AMD EPYC, Intel Xeon)."]}